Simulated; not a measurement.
{"formula": "PbSe", "space_group": "Fm-3m", "property": "the electronic and static permittivities, Born charges and optical vibrations at Γ", "method": {"name": "the dielectric response, starting from the crystal as relaxed in PBE0", "program": "our DFT code", "run_in": "PBE0", "by_quantity": ["birefringence: PBE0, of the electrons alone, at long wavelengths; in size", "refractive index: PBE0, of the electrons alone, at long wavelengths"], "in_general": "Perturbation theory gives the electronic permittivity and, except in most magnets, the Born charges. Where it can't take the ground state's functional, another stands in. Harmonic vibrations give the ions' part. Against measurements, r²SCAN's electronic permittivity was typically 5% off (HSE06's 2%), at worst 31% high or 66% low, and the top frequency 3%. Across 120 crystals, r²SCAN's static permittivity was typically 4% off below 20, and 21% above. Our DFT code gives the electrons' response and force constants. A repeat uses VASP. Our own scripts take slopes where runs give only forces or Berry phases, impose symmetry and sum rules, find the modes, and apply Gonze and Lee's formulas.", "caveats": ["Our DFT code calculated the response to a field and the vibrations at Γ by perturbation theory in PBE0, for the relaxed crystal. The field's k-mesh was a little too coarse. So the response is corrected by two thirds of the change that r²SCAN shows from that mesh to a converged one, since HSE06's electronic permittivity changed by about that share in our tests."]}, "caution": "Some of these results are doubtful; see the notes after them.", "values": {"electronic_permittivity": 15.47, "static_permittivity": null, "refractive_index": 3.933, "birefringence": 0, "lowest_optical_vibration_at_Γ_in_cm⁻¹": 22, "highest_vibration_at_Γ_without_the_longitudinal_shift_in_cm⁻¹": 22, "highest_vibration_at_Γ_with_the_longitudinal_shift_in_cm⁻¹": 151}, "structure": {"cell": {"a": 6.167}, "sites": [["Pb", "4a", 0, 0, 0], ["Se", "4b", 0.5, 0.5, 0.5]], "relaxed_in": "PBE0", "starting_structure": "a measured one from the Crystallography Open Database"}, "notes_on_the_results": {"notes": ["Our DFT code calculated the response to a field and the vibrations at Γ by perturbation theory in PBE0, for the relaxed crystal. The field's k-mesh was a little too coarse. So the response is corrected by two thirds of the change that r²SCAN shows from that mesh to a converged one, since HSE06's electronic permittivity changed by about that share in our tests. Uncorrected, its mean is 15.20.", "Electronic permittivity ε∞, with the ions held: 15.47. Well below the gap and above the vibrations, the mean gives a refractive index of 3.933.", "Born charges in e, as means over directions: Pb +4.85, Se −4.85.", "The static permittivity is too unsure to count as a result. It rests on a polar vibration so soft, at 22 cm⁻¹, that a small error in the forces would change it by more than a fifth. As calculated, the static permittivity would be 704.", "Optical vibrations at Γ, without the longitudinal shift, in cm⁻¹: 22* (×3). Those marked * are infrared-active. With the field that a long polar wave brings, the highest frequency in any direction is 151 cm⁻¹."], "on_the_method": {"caveats": ["The static permittivity is too unsure to count as a result. It rests on a polar vibration so soft, at 22 cm⁻¹, that a small error in the forces would change it by more than a fifth."]}}, "run_times": {"this_calculation": ["Our DFT code, PBE0 DFPT Γ-point phonons with their ground state (2 atoms, 9×9×9 k-mesh): 55 s on 32 vCPUs (Intel Xeon).", "Our DFT code, PBE0 single point (2 atoms, 5×5×5 k-mesh): 21 s on 16 vCPUs (Intel Xeon).", "Our DFT code, PBE0 DFPT permittivity and Born charges with their ground state, 2 runs (2 atoms): 12 s (5×5×5 k-mesh) and 1.8 min (8×8×8 k-mesh) on 16 vCPUs (Intel Xeon).", "Our DFT code, r²SCAN DFPT permittivity and Born charges with their ground state, 2 runs (2 atoms): 10 s (8×8×8 k-mesh) and 55 s (9×9×9 k-mesh, 12×12×12 k-mesh for the field's response in a reduced basis, 16×16×16 k-mesh for the sum of the electric susceptibility) on 4 vCPUs (Intel Xeon).", "Together these used 71 vCPU-minutes."]}}